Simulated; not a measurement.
{"formula": "Sr2RhSbO6", "space_group": "P2_1/c", "property": "spin–orbit splittings at the band edges", "method": {"name": "r²SCAN with spin–orbit coupling", "program": "dft", "known_error": "In our tests on 11 semiconductors with no atom heavier than tellurium, r²SCAN's split-off energies were typically 5% under the measured ones (in Carrier and Wei, arXiv:cond-mat/0403409), while its gaps are usually too narrow, and its spin splittings have had only one test against measurement (Sakano et al., arXiv:1205.3005)."}, "notes": ["The bands, and so the gap, were made self-consistent with spin–orbit coupling, with no atom moved.", "The crystal has an inversion, which with time reversal keeps every level twofold, so no band's spins are split.", "Coordinates of k are in the reciprocal axes of the conventional cell."], "caution": "The crystal's structure or ground state is in some doubt; see the notes after the results.", "values": {"r²SCAN_gap_without_the_coupling_eV": 0.83, "r²SCAN_gap_with_the_coupling_eV": 0.79, "valence_top_at": "zone-boundary point k = (0.5, 0.5, −0.5)", "conduction_bottom_at": "zone-boundary point k = (0.5, 0.5, −0.5)", "valence_spin_splitting_meV": 0, "valence_spin_splitting_coefficient_α_eV_Å": 0, "conduction_spin_splitting_meV": 0, "conduction_spin_splitting_coefficient_α_eV_Å": 0}, "structure": {"cell": {"a": 5.649, "b": 5.61, "c": 9.743, "beta": 125.35}, "sites": [["Sr", "4e", 0.2438, 0.0292, 0.7491], ["Rh", "2a", 0, 0, 0], ["Sb", "2d", 0.5, 0, 0.5], ["O", "4e", 0.1867, 0.2125, 0.464], ["O", "4e", 0.253, 0.7211, 0.464], ["O", "4e", 0.3238, 0.0086, 0.255]], "relaxed_in": "r²SCAN", "starting_structure": "a calculated one from the Alexandria database"}, "ground_state": {"method": "r²SCAN", "program": "dft", "energy_above_hull_meV_per_atom": 19, "magnetic_order": "none"}, "notes_on_the_results": {"notes": ["Without the coupling, neither edge is a threefold level that lies clear of the other bands, so no split-off energy is given.", "The remaining notes are on the crystal's structure and ground state.", "In our tests on compounds of Rh, Ir, Pd, Pt or Au with oxygen or a halogen, so narrow a gap in r²SCAN was typically 45 to 65% narrower than HSE06's, which may itself be too wide."]}, "run_times": {"this_property": ["r²SCAN+SOC single point with band energies (20 atoms, 75 k-points, with a search for the band edges over many further k-points): 28 s on 16 vCPUs (AMD EPYC)."]}}